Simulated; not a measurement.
{"formula": "K2Mn(SO4)2·2H2O", "space_group": "P-1", "property": "dielectric response", "method": {"name": "r²SCAN+U (U = 1.7 eV on Mn) finite displacements for the vibrations and the Born charges, by forces and Berry phases, and HSE06 perturbation theory for the electronic permittivity, at 0 K, in its magnetic order", "program": "dft", "known_error": "In our tests of this method on magnetic insulators in which HSE06 gave a value, most of them with a U, the electronic permittivity was typically 5% from the measured one (12 crystals, whose mean errors reached 10%), and the static one typically 7% (15, many measured at room temperature, whose mean errors reached 21%), but no tested crystal was molecular or hydrogen-bonded."}, "notes": ["Perturbation theory here doesn't take r²SCAN with spin, so the electronic permittivity is HSE06's, on the same structure.", "Harmonic stretches of bonds to H lie several per cent above the real ones.", "Any group that turns in the real crystal, and would add to the static permittivity, is held here in one orientation.", "The indices and the reflectance, at normal incidence, hold well below the gap and above the vibrations, and the polarisability is by Clausius and Mossotti's relation. A single permittivity is a mean over directions, and the single index and the reflectance follow from the mean electronic permittivity. The principal indices are listed lowest first, and the birefringence is their spread.", "Tensors have x along a and y in the plane of a and b, and a Born tensor is that of the atom at its site's listed position, with a row for each direction of the field. An element's sites are numbered in the structure's order.", "The listed frequencies are harmonic, at Γ and transverse, with each degenerate set given once. Stability away from Γ wasn't calculated.", "The remaining notes are on the crystal's structure and ground state.", "In our tests on oxides of divalent Mn or Ni, the gap in r²SCAN with a U was mostly too narrow, by up to 1.8 eV.", "r²SCAN+U can choose the wrong magnetic order, or give one to a crystal that really has none."], "values": {"static_permittivity": 6.18, "electronic_permittivity": 2.33, "ionic_permittivity": 3.85, "refractive_index": 1.53, "principal_refractive_indices": [1.5, 1.534, 1.546], "birefringence": 0.046, "reflectance_below_the_gap": 0.044, "electronic_polarisability_Å3_per_formula_unit": 16.5, "static_permittivity_tensor": [[5.9, -0.15, -0.51], [-0.15, 5.58, 0.44], [-0.51, 0.44, 7.06]], "electronic_permittivity_tensor": [[2.33, -0.05, -0.01], [-0.05, 2.29, 0.01], [-0.01, 0.01, 2.38]], "born_charges_e": [{"site": "K1", "mean": 1.21, "tensor": [[1.28, 0.09, -0.01], [0.1, 1.19, 0.05], [0, 0.05, 1.16]]}, {"site": "K2", "mean": 1.22, "tensor": [[1.3, 0.07, 0.01], [0.09, 1.2, 0.04], [0, 0.02, 1.15]]}, {"site": "Mn", "mean": 2.39, "tensor": [[2.14, -0.17, -0.19], [-0.38, 2.28, -0.06], [-0.18, 0.12, 2.76]]}, {"site": "H1", "mean": 0.59, "tensor": [[0.69, -0.26, 0.11], [-0.29, 0.63, -0.19], [0.13, -0.19, 0.45]]}, {"site": "H2", "mean": 0.57, "tensor": [[0.31, -0.02, 0.05], [-0.04, 0.47, 0.12], [0.02, 0.05, 0.92]]}, {"site": "H3", "mean": 0.65, "tensor": [[0.68, -0.13, -0.47], [-0.06, 0.43, 0.1], [-0.41, 0.17, 0.83]]}, {"site": "H4", "mean": 0.68, "tensor": [[1.09, 0.16, 0.47], [0.07, 0.32, -0.01], [0.41, 0.03, 0.62]]}, {"site": "S1", "mean": 3.43, "tensor": [[3.3, -0.45, -0.16], [-0.04, 3.37, 0.12], [0.07, -0.08, 3.62]]}, {"site": "S2", "mean": 3.43, "tensor": [[3.33, -0.26, -0.03], [-0.13, 3.33, 0.04], [-0.31, -0.16, 3.63]]}, {"site": "O1", "mean": -1.44, "tensor": [[-1.69, 0.67, -0.34], [0.65, -1.41, 0.3], [-0.3, 0.31, -1.21]]}, {"site": "O2", "mean": -1.54, "tensor": [[-1.34, 0.47, 0.45], [0.39, -1.5, -0.65], [0.39, -0.68, -1.79]]}, {"site": "O3", "mean": -1.4, "tensor": [[-1.56, -0.44, -0.18], [-0.53, -1.41, -0.2], [-0.25, -0.22, -1.24]]}, {"site": "O4", "mean": -1.54, "tensor": [[-1.09, -0.01, 0.19], [-0.01, -1.03, 0.37], [0.26, 0.46, -2.51]]}, {"site": "O5", "mean": -1.14, "tensor": [[-0.95, -0.02, 0.26], [-0.1, -1.13, -0.09], [0.23, -0.1, -1.33]]}, {"site": "O6", "mean": -1.14, "tensor": [[-1.35, -0.14, -0.23], [-0.05, -1.12, 0.14], [-0.21, 0.08, -0.94]]}, {"site": "O7", "mean": -1.5, "tensor": [[-1.04, -0.07, 0.17], [-0.11, -1.26, 0.5], [0.16, 0.59, -2.19]]}, {"site": "O8", "mean": -1.52, "tensor": [[-1.2, 0.34, 0.23], [0.3, -1.78, -0.64], [0.26, -0.68, -1.59]]}, {"site": "O9", "mean": -1.44, "tensor": [[-1.9, -0.42, 0.08], [-0.4, -1.27, -0.1], [0.19, -0.02, -1.14]]}, {"site": "O10", "mean": -1.5, "tensor": [[-2.0, 0.61, -0.41], [0.54, -1.3, 0.18], [-0.48, 0.25, -1.2]]}], "infrared_active_frequencies_cm-1": [67, 92, 95, 105, 110, 119, 128, 130, 138, 151, 152, 157, 163, 165, 177, 180, 194, 201, 218, 226, 234, 253, 323, 363, 434, 442, 462, 477, 513, 575, 591, 594, 609, 613, 617, 622, 690, 798, 862, 943, 977, 979, 1053, 1091, 1097, 1131, 1163, 1166, 1582, 1626, 3318, 3368, 3555, 3610], "permittivity_that_each_adds": [0.02, 0.15, 0.03, 0.23, 0.1, 0.06, 0.11, 0.13, 0.07, 0.24, 0.24, 0.1, 0.1, 0.22, 0.01, 0.23, 0.07, 0.26, 0.37, 0.11, 0.05, 0.13, 0.02, 0.04, 0.01, 0.0, 0.04, 0.0, 0.05, 0.1, 0.02, 0.01, 0.02, 0.02, 0.0, 0.02, 0.05, 0.02, 0.02, 0.02, 0.0, 0.01, 0.11, 0.08, 0.02, 0.01, 0.07, 0.01, 0.0, 0.0, 0.01, 0.01, 0.0, 0.01], "other_optical_frequencies_cm-1": [63, 69, 74, 83, 91, 101, 103, 109, 114, 119, 125, 137, 145, 151, 154, 163, 168, 174, 185, 192, 207, 210, 225, 231, 261, 323, 366, 431, 437, 456, 465, 504, 594, 606, 608, 610, 617, 618, 623, 693, 797, 856, 949, 978, 982, 1042, 1070, 1094, 1124, 1140, 1171, 1579, 1627, 3321, 3371, 3557, 3610], "highest_polar_longitudinal_frequency_cm-1": 3626}, "structure": {"cell": {"a": 6.543, "b": 7.312, "c": 10.693, "alpha": 72.76, "beta": 74.07, "gamma": 69.93}, "sites": [["K", "2i", 0.2102, 0.249, 0.0994], ["K", "2i", 0.2635, 0.733, 0.43], ["Mn", "2i", 0.2465, 0.0321, 0.7496], ["H", "2i", 0.1616, 0.4315, 0.7173], ["H", "2i", 0.2638, 0.6563, 0.8612], ["H", "2i", 0.3694, 0.6769, 0.7082], ["H", "2i", 0.3659, 0.3355, 0.7923], ["S", "2i", 0.2559, 0.7748, 0.075], ["S", "2i", 0.2679, 0.2274, 0.4138], ["O", "2i", 0.0746, 0.3693, 0.36], ["O", "2i", 0.1113, 0.8752, 0.1846], ["O", "2i", 0.142, 0.6585, 0.0417], ["O", "2i", 0.1903, 0.1068, 0.5468], ["O", "2i", 0.235, 0.7271, 0.7721], ["O", "2i", 0.2931, 0.3187, 0.729], ["O", "2i", 0.3087, 0.9327, 0.9558], ["O", "2i", 0.3929, 0.087, 0.323], ["O", "2i", 0.4165, 0.3324, 0.4255], ["O", "2i", 0.4646, 0.6446, 0.1184]], "relaxed_in": "r²SCAN+U (U = 1.7 eV on Mn)", "starting_structure": "a measured one from the Crystallography Open Database"}, "ground_state": {"method": "r²SCAN+U", "program": "dft", "energy_above_hull_meV_per_atom": 0, "magnetic_order": "antiferromagnetic"}, "notes_on_the_results": {"notes": ["Of the 3.85 that the ions add to the mean permittivity, 0.37 comes from the vibration at 218 cm⁻¹ (kinetic energy 61% O and 32% Mn). The lowest vibration that adds 0.1 or more is at 92 cm⁻¹ (50% K, 30% O and 11% Mn), and adds 0.15. The polar vibrations' mean frequency, weighted by what each adds and taken over inverse squares, is 166 cm⁻¹.", "The lowest optical vibration's kinetic energy is 49% O and 40% K, and the highest one's 94% H.", "The structure's symmetry forbids piezoelectricity.", "For comparison, the crystal was relaxed again and calculated wholly in PBEsol, with a U of 3.9 eV on Mn. Its volume there is 0.4% larger. Its gap on the k-mesh is then 4.47 eV. That gives a mean electronic permittivity of 2.50 and a static one of 6.70, with the lowest vibration at 61 cm⁻¹. That relaxation, and any run in PBEsol with phonons or Berry phases, count in this record's times, but not in its values."]}, "run_times": {"this_property": ["r²SCAN+U finite-difference Γ-point phonons with their ground state (38 atoms, 24 k-points, spin-polarised): 35 min on 16 vCPUs (AMD EPYC).", "r²SCAN+U single point with Berry-phase polarisation, 115 runs (38 atoms, 48 k-points, spin-polarised): 19 to 97 s each on 16 vCPUs, summing to 57 min.", "HSE06 single point (38 atoms, 8 k-points, spin-polarised): 46 s on 16 vCPUs (AMD EPYC).", "HSE06 DFPT permittivity and Born charges with their ground state (38 atoms, 8 k-points, further k-points of its own for the field's response, spin-polarised): 12 min on 32 vCPUs (Intel Xeon).", "PBEsol+U single point, 2 runs (38 atoms, spin-polarised): 11 s (24 k-points) and 36 s (90 k-points) on 16 vCPUs (AMD EPYC).", "PBEsol+U relaxation (38 atoms, 24 k-points, spin-polarised, 7 steps): 25 s on 16 vCPUs (AMD EPYC).", "PBEsol+U single point with band energies, 2 runs (38 atoms, 90 k-points, spin-polarised): 79 s (bands at 37 k-points) and 2.5 min (bands at 114 k-points) on 16 vCPUs.", "PBEsol+U DFPT Γ-point phonons, permittivity and Born charges with their ground state (38 atoms, 18 k-points, further k-points of its own for the field's response, spin-polarised): 3.7 min on 16 vCPUs (AMD EPYC).", "Together these used 33 vCPU-hours."]}}